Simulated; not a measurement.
{"formula": "CuNiO2", "space_group": "P6_3/mmc", "property": "optical response and colour of a metal", "method": {"name": "r²SCAN+U (U = 3 eV on Cu and 2.4 eV on Ni)", "program": "dft", "known_error": "In our tests on 21 metals, its reflectance near 633 nm missed the measured one by 4 percentage points in the median, but by 19 to 28 in copper, TiN and AuAl₂, and in an earlier test by 38 in VN."}, "notes": ["The spectrum is that of independent particles, without local fields or spin–orbit coupling. The free electrons' damping isn't calculated, but taken as 0.1 eV. The transitions between bands are smeared by 0.1 eV, and their lifetimes, which would smooth peaks and dips, are left out.", "A reflectance is a flat surface's at normal incidence, and the colour is that of its mirror reflection in daylight. They and ε are means over polarisations. The film is free-standing and has that mean ε, and the sunlight is AM1.5G. The sphere is far smaller than the wavelength, and a value for a range is a mean over photon energy. The dip is the lowest clear local minimum from 390 to 750 nm, and its place is only rough.", "r²SCAN+U puts the filled d bands of Cu too high, so any transitions from them begin too low, in a true metal by some tenths of an eV. These are the figures of the magnetic order that is given, and can change much with that order. The plasma energy and colour can be far off if the moments are false.", "The lowest plasmon is taken as the first energy at which ε₁ rises through zero with an ε₂ under 2, or under 5 if that zero is sharp. The strongest peak of energy loss can lie far higher.", "The remaining notes are on the crystal's structure and ground state.", "r²SCAN+U can choose the wrong magnetic order, or give one to a crystal that really has none."], "caution": "The crystal's structure or ground state is in some doubt; see the notes after the results.", "values": {"unscreened_plasma_energy_of_free_electrons_eV": 3.09, "least_unscreened_plasma_energy_over_polarisations_eV": 2.8, "polarisation_of_plasmon_and_onset": "across c", "lowest_plasmon_eV": 1.45, "interband_onset_eV": null, "width_of_clear_window_above_plasmon_eV": 0.0, "reflectance_percent": {"450 nm": 9, "550 nm": 20, "633 nm": 34, "650 nm": 34}, "permittivity_at_633_nm": {"ε1": -0.39, "ε2": 5.2}, "dip_in_reflectance": {"wavelength_nm": 480, "reflectance_percent": 7}, "interband_ε2": {"0.5 eV": 26, "0.75 eV": 4.9, "1 eV": 4.2, "1.25 eV": 5.2, "1.5 eV": 4.0, "2 eV": 4.6, "3 eV": 0.84, "5 eV": 6.1}, "plasmonic_quality_−ε1/ε2_at_633_nm": 0.08, "colour_CIELAB": {"L*": 53, "a*": 16, "b*": 30, "C*": 34}, "sunlight_absorbed_by_an_opaque_piece_percent": 62, "daylight_through_a_10_nm_film_percent": 74, "width_of_hyperbolic_range_eV": 0.0, "absorption_of_a_small_sphere_in_water_um2_per_um3": {"400 to 700 nm": 18, "700 to 1350 nm": 19}, "mean_interband_ε2_from_800_to_2500_nm": 6.5}, "structure": {"cell": {"a": 2.929, "c": 11.311}, "sites": [["Cu", "2c", "1/3", "2/3", 0.25], ["Ni", "2a", 0, 0, 0], ["O", "4f", "1/3", "2/3", 0.0895]], "relaxed_in": "r²SCAN+U (U = 3 eV on Cu and 2.4 eV on Ni)", "starting_structure": "a calculated one from the Alexandria database"}, "ground_state": {"method": "r²SCAN+U", "program": "dft", "energy_above_hull_meV_per_atom": 134, "magnetic_order": "ferromagnetic"}, "notes_on_the_results": {"notes": ["The free electrons' plasma energy is 3.09 eV (3.2 across c and 2.8 along c). The plasmon is given for light polarised across c, where the crystal conducts best. With the transitions between bands, the lowest plasmon lies at 1.45 eV, where that polarisation's ε₁ rises through zero and ε₂, with the free electrons' part, is 2.5. With such a loss a zero counts only if its width is under a fifth of its energy, and this one's width is 0.25 eV, which depends on the assumed damping. By axis, the lowest plasmons are: 1.45 eV across c and 0.89 eV along c.", "Up to 8 eV, the mean ε₂ of the transitions between bands has local peaks of 6.4 at 1.2 eV, 6.0 at 1.8 eV and 7.8 at 4.7 eV. For light polarised across c, the ε₂ of the transitions between bands is already over 1 at 0.3 eV, the lowest energy that is looked at, so no onset is given. But it falls under 1 higher up. Counting only energies below 5 eV, it stays there longest from 3.00 eV, and that stretch ends at 3.25 eV. It is over 1 at the plasmon, so no clear window, in which it would stay under 1, opens there.", "At 633 nm, depending on the polarisation, it reflects 32% across c and 37% along c, a contrast of 5 points.", "Between 0.5 and 5 eV, a small sphere of it in water absorbs with its most prominent peak at 1.30 eV, where its cross-section for each volume is 42 μm² per μm³ and ε is −3.2 + 2.4i for the polarisation that absorbs most. The sphere's plasmon needs ε₁ near −3.5 and a small ε₂.", "From 5.31 eV to 6.13 eV, ε₁ is negative for one polarisation and positive for another, and that is the widest of several such stretches. But to count as hyperbolic it has to be larger in size than ε₂ in both, and no such range is 0.05 eV wide. Within that stretch it comes nearest at 6.00 eV, where ε is −1.5 + 3.9i across c and 3.5 + 8.6i along c.", "The remaining notes are on the crystal's structure and ground state.", "Another structure of this formula, one from the Materials Project in space group C2/m, lies 118 meV per atom below the crystal.", "The crystal comes out as a metal with its U, which suits insulators: a U favours moments, and an order of charges or orbitals that would open a gap can be missed."]}, "run_times": {"this_property": ["r²SCAN+U single point with independent-particle optics (8 atoms, 1,445 k-points, 91 bands, k·p interpolation between the k-points, spin-polarised): 84 s on 4 vCPUs (Intel Xeon)."]}}